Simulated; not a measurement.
{"material": "amorphous Ga₀.₈Nb₀.₂O₁.₇ on GaN", "family": "amorphous insulators on GaN and silicon carbide", "design": {"channel": "GaN", "host": "Ga", "guest": "Nb", "share": 0.2, "nitrogen": 0}, "what": "one cell of amorphous Ga₀.₈Nb₀.₂O₁.₇", "formula": "Ga35Nb9O75", "method": "Quenched from the melt with the learned potential PET-MAD, which also gave the vibrations, and relaxed with its cell in r²SCAN (our DFT code). The gap with vibrations is from one snapshot, so its difference from the gap at rest is noisy. A gap is at Γ. It passes over one filled level for every 20 anions, and up to as many empty ones that are spread over fewer than ten atoms. The optical permittivity is from r²SCAN in VASP.", "check_against_measurements": {"summary": "Barriers for holes were compared with 18 photoemission values from three groups, mostly of simple oxides on GaN. A change of insulator within one group's values was 0.63 eV off, against 1.03 eV for predicting no change, but among the metal oxides alone it was hardly better than predicting no change. Barriers for electrons failed the same check (1.6 eV off, no better than no change), and oxynitrides, the interface's own dipole and the other properties are unchecked.", "properties": {"barrier for holes": {"bar": "missed, with an error in a change of 0.63 eV, where 0.5 was allowed and predicting no change gives 1.03", "least_change_taken_as_resolved": "0.65 eV"}}, "failed": {"barrier for electrons": "an error in a change of 1.63 eV, against a bar of 0.50 and 1.60 for predicting no change"}}, "known_limit": "Against 12 measured cases on GaN and SiC, ten of this method's conduction edges were within about 0.8 eV, as often high as low. MgO's was about 3 eV too low, and that of an oxide of Al and Ti 1.5 eV too high. So a change in the barrier for electrons between insulators was no better than predicting none.", "caveats": ["By our own rule, a cell is partly crystallised if its cations' strongest Bragg peak is over half a perfect crystal's. Glassy ones have 0.15 to 0.4 of it, and some lie between.", "The hybrid's gaps of these glasses can miss those of real films by about 2 eV either way. Silica's is 9.9 eV against a measured 8.9 (Afanas'ev and Stesmans, 2000), and MgO's barriers on GaN are 2.3 eV for holes and 0.1 for electrons, against a measured 1.2 and 2.8 (Supardan and colleagues, 2019)."], "quench_ps": 15.0, "partly_crystallised": false, "density_g_cm3": 4.013, "optical_permittivity_zz": 2.993, "gap_ev": {"r2scan": 3.554, "hse06": 4.662, "dielectric_dependent_pbe0": 6.237, "dielectric_dependent_pbe0_with_vibrations": 5.959}, "cations": {"Ga": {"anions_around": 4.457, "median_bond_angstrom": 1.882}, "Nb": {"anions_around": 4.556, "median_bond_angstrom": 1.857}}, "largest_force_left_ev_angstrom": 0.048, "structure_from_learned_potential": {"lattice_angstrom": [[12.252, 0.0, 0.0], [0.0, 12.252, 0.0], [0.0, 0.0, 12.252]], "sites_fractional": [["O", 0.2297, 0.9084, 0.6002], ["Ga", 0.3738, 0.1913, 0.5383], ["O", 0.5868, 0.0799, 0.034], ["O", 0.6263, 0.0844, 0.6423], ["Ga", 0.7826, 0.0192, 0.303], ["O", 0.3775, 0.8557, 0.7979], ["Ga", 0.7365, 0.1836, 0.69], ["O", 0.7151, 0.8521, 0.0215], ["O", 0.8163, 0.3243, 0.3233], ["Ga", 0.1415, 0.2735, 0.3988], ["O", 0.6349, 0.1905, 0.8302], ["O", 0.2266, 0.242, 0.5293], ["O", 0.6165, 0.501, 0.5334], ["O", 0.8398, 0.9697, 0.1734], ["O", 0.6606, 0.5097, 0.8779], ["O", 0.4231, 0.0984, 0.1836], ["O", 0.3032, 0.2907, 0.8304], ["O", 0.5484, 0.6839, 0.9647], ["Ga", 0.9112, 0.0027, 0.7222], ["Ga", 0.324, 0.8615, 0.9448], ["O", 0.0034, 0.2853, 0.4675], ["O", 0.797, 0.6999, 0.5051], ["O", 0.4138, 0.1473, 0.405], ["O", 0.5933, 0.8565, 0.542], ["O", 0.1814, 0.0894, 0.8377], ["Ga", 0.8542, 0.2921, 0.1823], ["Nb", 0.7243, 0.4793, 0.0278], ["O", 0.0622, 0.3495, 0.0299], ["Ga", 0.3112, 0.1421, 0.8004], ["Ga", 0.1752, 0.0647, 0.9827], ["O", 0.1852, 0.4232, 0.4161], ["Ga", 0.9206, 0.0555, 0.0717], ["O", 0.5852, 0.6854, 0.4299], ["Ga", 0.028, 0.8847, 0.8853], ["Ga", 0.6404, 0.3644, 0.8197], ["O", 0.0229, 0.5638, 0.1436], ["O", 0.5045, 0.9236, 0.3375], ["Ga", 0.5345, 0.0887, 0.7717], ["O", 0.9976, 0.0506, 0.576], ["Nb", 0.8698, 0.5919, 0.2125], ["O", 0.2308, 0.5482, 0.2393], ["O", 0.204, 0.1774, 0.0824], ["O", 0.5071, 0.3766, 0.754], ["Ga", 0.1647, 0.6962, 0.8926], ["O", 0.7565, 0.5698, 0.3085], ["Nb", 0.3642, 0.4775, 0.2285], ["O", 0.9558, 0.1825, 0.1469], ["Ga", 0.4421, 0.0355, 0.0363], ["O", 0.4025, 0.1322, 0.6761], ["Ga", 0.0867, 0.9312, 0.5896], ["Ga", 0.7211, 0.58, 0.4538], ["O", 0.5776, 0.6624, 0.7023], ["O", 0.6393, 0.7929, 0.2053], ["O", 0.7918, 0.2202, 0.5397], ["O", 0.8805, 0.9285, 0.8606], ["Ga", 0.6617, 0.9366, 0.6452], ["Ga", 0.5017, 0.0754, 0.3146], ["O", 0.8871, 0.7425, 0.218], ["O", 0.9685, 0.527, 0.3422], ["O", 0.2741, 0.467, 0.6664], ["O", 0.3878, 0.729, 0.5827], ["O", 0.7209, 0.3313, 0.9478], ["Ga", 0.4109, 0.6195, 0.9893], ["Nb", 0.8921, 0.7709, 0.594], ["O", 0.8632, 0.1172, 0.3728], ["O", 0.0392, 0.9953, 0.0051], ["O", 0.8569, 0.43, 0.1189], ["Nb", 0.6949, 0.1753, 0.9954], ["O", 0.6174, 0.4514, 0.1128], ["O", 0.7303, 0.2234, 0.1355], ["Ga", 0.9286, 0.1583, 0.5048], ["Ga", 0.2631, 0.3938, 0.5404], ["Ga", 0.1049, 0.4897, 0.2874], ["O", 0.4299, 0.0829, 0.881], ["O", 0.0248, 0.9022, 0.7257], ["O", 0.8243, 0.4664, 0.5073], ["O", 0.7786, 0.6188, 0.0836], ["O", 0.0067, 0.7334, 0.9133], ["O", 0.4269, 0.5639, 0.1244], ["Ga", 0.0923, 0.2517, 0.1501], ["Ga", 0.7293, 0.217, 0.3936], ["O", 0.8642, 0.1369, 0.7387], ["Ga", 0.7453, 0.8746, 0.8758], ["Nb", 0.0245, 0.4904, 0.0063], ["O", 0.2951, 0.9869, 0.0263], ["O", 0.653, 0.1037, 0.3226], ["O", 0.4095, 0.3455, 0.5378], ["Nb", 0.2979, 0.7972, 0.6841], ["O", 0.633, 0.9345, 0.7949], ["O", 0.1746, 0.8525, 0.8962], ["O", 0.3423, 0.3315, 0.1978], ["O", 0.7597, 0.7238, 0.844], ["O", 0.0574, 0.3493, 0.2594], ["O", 0.9016, 0.5217, 0.9129], ["O", 0.0112, 0.8186, 0.5165], ["O", 0.1393, 0.5508, 0.9323], ["Ga", 0.5783, 0.7994, 0.0593], ["Ga", 0.5352, 0.7163, 0.5763], ["Ga", 0.5161, 0.4123, 0.4595], ["Ga", 0.9169, 0.3995, 0.4099], ["O", 0.8114, 0.9031, 0.6392], ["O", 0.8162, 0.0941, 0.9728], ["O", 0.2991, 0.7144, 0.9776], ["O", 0.927, 0.6696, 0.6981], ["O", 0.7266, 0.337, 0.7012], ["O", 0.7475, 0.891, 0.3719], ["O", 0.6243, 0.3074, 0.4554], ["Ga", 0.7156, 0.3794, 0.5611], ["Ga", 0.8972, 0.6571, 0.8456], ["O", 0.4479, 0.4881, 0.3538], ["O", 0.1791, 0.179, 0.2901], ["Ga", 0.3024, 0.1842, 0.2052], ["Nb", 0.3642, 0.4162, 0.7809], ["Ga", 0.6272, 0.6494, 0.8352], ["Ga", 0.7859, 0.827, 0.1524], ["O", 0.3822, 0.5159, 0.8897], ["Nb", 0.6123, 0.8262, 0.366], ["O", 0.4623, 0.8823, 0.0324], ["O", 0.2075, 0.6943, 0.7438]]}, "structure_after_r2scan": {"lattice_angstrom": [[12.442, -0.001, -0.229], [-0.001, 12.745, 0.416], [-0.229, 0.416, 11.698]], "sites_fractional": [["O", 0.2234, 0.9077, 0.5832], ["Ga", 0.365, 0.1903, 0.5275], ["O", 0.6035, 0.0674, 0.0521], ["O", 0.6236, 0.08, 0.6359], ["Ga", 0.7695, 0.0577, 0.2696], ["O", 0.3693, 0.8753, 0.7979], ["Ga", 0.728, 0.1817, 0.6946], ["O", 0.7161, 0.8499, 0.0441], ["O", 0.8117, 0.3287, 0.3194], ["Ga", 0.1175, 0.2674, 0.4096], ["O", 0.6484, 0.1595, 0.831], ["O", 0.222, 0.2395, 0.5352], ["O", 0.6056, 0.495, 0.5303], ["O", 0.8619, 0.9889, 0.1691], ["O", 0.6691, 0.5091, 0.8883], ["O", 0.427, 0.1021, 0.1785], ["O", 0.3216, 0.2991, 0.831], ["O", 0.5525, 0.6864, 0.9609], ["Ga", 0.9132, 0.9943, 0.7185], ["Ga", 0.3291, 0.8654, 0.9549], ["O", 0.9866, 0.281, 0.484], ["O", 0.7929, 0.7056, 0.4896], ["O", 0.3904, 0.1366, 0.3901], ["O", 0.6035, 0.8627, 0.5352], ["O", 0.196, 0.1035, 0.837], ["Ga", 0.8831, 0.2757, 0.1985], ["Nb", 0.7298, 0.4505, 0.0482], ["O", 0.0889, 0.3559, 0.0302], ["Ga", 0.3234, 0.1561, 0.803], ["Ga", 0.1885, 0.0671, 0.9884], ["O", 0.1632, 0.4121, 0.4112], ["Ga", 0.9358, 0.0671, 0.0571], ["O", 0.5831, 0.6911, 0.4386], ["Ga", 0.0353, 0.8874, 0.8991], ["Ga", 0.6367, 0.3851, 0.818], ["O", 0.0035, 0.5503, 0.1444], ["O", 0.4956, 0.9252, 0.3335], ["Ga", 0.5362, 0.0796, 0.7696], ["O", 0.9976, 0.0471, 0.5648], ["Nb", 0.8663, 0.6052, 0.2242], ["O", 0.2091, 0.5077, 0.2033], ["O", 0.2142, 0.1699, 0.0915], ["O", 0.5085, 0.3952, 0.7408], ["Ga", 0.1718, 0.7067, 0.9074], ["O", 0.7501, 0.5826, 0.3121], ["Nb", 0.3503, 0.461, 0.2136], ["O", 0.9766, 0.1764, 0.1421], ["Ga", 0.4508, 0.0331, 0.0424], ["O", 0.4067, 0.1352, 0.6733], ["Ga", 0.0823, 0.9323, 0.5857], ["Ga", 0.7076, 0.5864, 0.4614], ["O", 0.6226, 0.6655, 0.6962], ["O", 0.5887, 0.7633, 0.2142], ["O", 0.7721, 0.2376, 0.5392], ["O", 0.8822, 0.9324, 0.8711], ["Ga", 0.6654, 0.94, 0.6432], ["Ga", 0.4982, 0.0717, 0.3183], ["O", 0.8872, 0.7486, 0.2189], ["O", 0.9599, 0.5172, 0.3479], ["O", 0.2793, 0.4687, 0.6441], ["O", 0.4013, 0.7417, 0.6007], ["O", 0.6685, 0.3181, 0.9619], ["Ga", 0.4175, 0.6198, 0.9769], ["Nb", 0.8821, 0.777, 0.584], ["O", 0.8404, 0.1234, 0.3837], ["O", 0.0508, 0.0034, 0.9991], ["O", 0.8613, 0.3806, 0.0818], ["Nb", 0.6982, 0.1673, 0.0009], ["O", 0.6442, 0.426, 0.1576], ["O", 0.7598, 0.1842, 0.1583], ["Ga", 0.9067, 0.158, 0.5264], ["Ga", 0.2617, 0.3851, 0.5276], ["Ga", 0.0846, 0.4719, 0.2776], ["O", 0.4421, 0.0916, 0.8872], ["O", 0.0333, 0.9099, 0.7359], ["O", 0.8107, 0.4677, 0.5139], ["O", 0.7894, 0.588, 0.0864], ["O", 0.0134, 0.7396, 0.9258], ["O", 0.4271, 0.526, 0.0992], ["Ga", 0.1053, 0.2481, 0.1506], ["Ga", 0.7147, 0.2274, 0.3863], ["O", 0.8634, 0.126, 0.6936], ["Ga", 0.7521, 0.8704, 0.8897], ["Nb", 0.0372, 0.4896, 0.0052], ["O", 0.3048, 0.9848, 0.034], ["O", 0.6382, 0.1113, 0.3313], ["O", 0.4028, 0.3357, 0.5196], ["Nb", 0.2996, 0.8089, 0.6827], ["O", 0.6376, 0.9235, 0.7984], ["O", 0.1786, 0.8525, 0.9221], ["O", 0.3526, 0.3182, 0.2099], ["O", 0.7711, 0.726, 0.8701], ["O", 0.0297, 0.3352, 0.2563], ["O", 0.9222, 0.5256, 0.9007], ["O", 0.0022, 0.8272, 0.5139], ["O", 0.1496, 0.565, 0.9463], ["Ga", 0.5776, 0.7946, 0.0589], ["Ga", 0.5441, 0.73, 0.5842], ["Ga", 0.5061, 0.4171, 0.4478], ["Ga", 0.9001, 0.3973, 0.4235], ["O", 0.8124, 0.9031, 0.6368], ["O", 0.8284, 0.1188, 0.9576], ["O", 0.315, 0.7178, 0.9859], ["O", 0.922, 0.6841, 0.7013], ["O", 0.7165, 0.3306, 0.7101], ["O", 0.728, 0.9052, 0.3047], ["O", 0.6108, 0.3182, 0.4366], ["Ga", 0.7029, 0.3762, 0.5569], ["Ga", 0.9064, 0.6661, 0.8571], ["O", 0.4189, 0.4958, 0.3495], ["O", 0.1763, 0.1946, 0.2969], ["Ga", 0.3094, 0.1773, 0.2281], ["Nb", 0.3684, 0.4263, 0.7709], ["Ga", 0.6452, 0.6497, 0.8462], ["Ga", 0.8014, 0.8592, 0.1762], ["O", 0.3846, 0.5373, 0.8609], ["Nb", 0.6008, 0.8266, 0.3515], ["O", 0.4728, 0.8877, 0.0233], ["O", 0.21, 0.7126, 0.7517]]}, "run_times": ["r²SCAN and HSE06 on the channel's crystal in our DFT code (4 atoms): 11 s on 16 vCPUs (Intel Xeon).", "melt, quench and vibrations of the glass with PET-MAD, 6 runs (119 atoms): 2,538 to 2,994 s each on 4 vCPUs (AMD EPYC).", "r²SCAN relaxation of the glass in our DFT code, 6 runs (119 atoms): 226 to 784 s each on 16 vCPUs (AMD EPYC).", "levels of the glass in our DFT code, once with HSE06 and twice with dielectric-dependent PBE0, 6 runs (119 atoms): 378 to 863 s each on 16 vCPUs (AMD EPYC, Intel Xeon).", "melt and quench of the insulator on the channel with PET-MAD, 10 runs (301 atoms): 961 to 3,075 s each on 16 vCPUs (AMD EPYC, Intel Xeon).", "r²SCAN relaxation of the stack in our DFT code, 10 runs (391 atoms): 433 to 1,343 s each on 16 vCPUs (AMD EPYC, Intel Xeon)."]}